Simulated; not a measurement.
{"formula": "Mn5Te8", "space_group": "P-3m1", "property": "electric field gradients and quadrupole couplings", "method": {"name": "r²SCAN+rVV10", "program": "dft", "known_error": "In our tests on 74 crystals, none a known magnet or with a U, 83 quadrupole couplings lay typically 10% from the measured ones, but small ones can be far off, and in four salts with nearly degenerate d orbitals Fe's Mössbauer splittings were mostly 1.6 to 3 times too large."}, "notes": ["The gradients are for atoms at rest. Vzz is the tensor's principal value of largest size. A coupling is the size of eQVzz/h, for the isotope's tabulated quadrupole moment Q (Stone, IAEA, INDC(NDS)-0833, 2021). A site's number counts its element's sites in the structure's order.", "Spin–orbit coupling is left out, which can move the gradients at and beside Te. In our tests it moved some heavy elements' by next to nothing, and Bi's in Bi₂Se₃ by over half.", "The gradients are those of the magnetic state, whose order, uneven filling of the orbitals or slight distortion can give a site a gradient or an asymmetry that the structure's symmetry forbids. Where it makes a site's atoms differ, the largest is given. An NQR line leaves out the hyperfine field of that order, which would split it.", "The remaining notes are on the crystal's structure and ground state.", "r²SCAN+rVV10 can give a metal moments that are too large, or that the real one lacks, and can choose the wrong order.", "r²SCAN's large moments on Mn made several metals' volumes over 5% too large in our tests."], "caution": "Some of these results are doubtful; see the notes after them.", "values": {"sites": {"Mn1": {"Vzz_1e21_V_per_m2": -0.54, "asymmetry": 0.0, "Vzz_axis": "along c (towards a neighbouring Mn)", "isotope": "55Mn", "quadrupole_coupling_size_MHz": 4.31, "highest_NQR_line_MHz": 1.29}, "Mn2": {"Vzz_1e21_V_per_m2": -0.27, "asymmetry": 0.0, "Vzz_axis": "along c (towards a neighbouring Mn)", "isotope": "55Mn", "quadrupole_coupling_size_MHz": 2.16, "highest_NQR_line_MHz": 0.648}, "Mn3": {"Vzz_1e21_V_per_m2": -1.69, "asymmetry": 0.13, "Vzz_axis": "towards a neighbouring Te", "isotope": "55Mn", "quadrupole_coupling_size_MHz": 13.5, "highest_NQR_line_MHz": 4.04}, "Te1": {"Vzz_1e21_V_per_m2": 2.51, "asymmetry": 0.0}, "Te2": {"Vzz_1e21_V_per_m2": 11.6, "asymmetry": 0.52}}}, "structure": {"cell": {"a": 8.007, "c": 6.098}, "sites": [["Mn", "1a", 0, 0, 0], ["Mn", "1b", 0, 0, 0.5], ["Mn", "3e", 0.5, 0, 0], ["Te", "2d", "1/3", "2/3", 0.2393], ["Te", "6i", 0.1685, 0.8315, 0.7451]], "relaxed_in": "r²SCAN+rVV10", "starting_structure": "a calculated one, made by putting other elements into a structure from the Materials Project or the Crystallography Open Database and relaxing it with the learned potential PET-OMat"}, "ground_state": {"method": "r²SCAN+rVV10", "program": "dft", "energy_above_hull_meV_per_atom": 16, "magnetic_order": "ferromagnetic"}, "notes_on_the_results": {"notes": ["At Mn2, a coarser mesh of k-points changes the gradient by 13%.", "By Löwdin's projections, Mn1's d orbitals hold 5.47 electrons, and dxy + dx²−y² − (dxz + dyz)/2 − dz² is −0.03, with z along the axis of Vzz; Mn2's d orbitals hold 5.49 electrons, and dxy + dx²−y² − (dxz + dyz)/2 − dz² is −0.05, with z along the axis of Vzz; Mn3's d orbitals hold 5.45 electrons, and dxy + dx²−y² − (dxz + dyz)/2 − dz² is −0.01, with z along the axis of Vzz. These counts move charge from anions to cations, so they compare only between sites with like neighbours, and to about 0.03 electron. A positive imbalance makes Vzz more positive, but uneven p orbitals, which aren't counted, often outweigh it.", "At Te1 and Te2, a coarser mesh of k-points may change the gradient by up to a quarter, or by 0.04 × 10²¹ V/m² where it is small.", "The remaining notes are on the crystal's structure and ground state.", "Another structure of this formula, one built by analogy with a form of V₅Te₈, in space group C2/m, lies 6 meV per atom below the crystal.", "The Mn ions lie on a symmetry axis and, by a rough count from the net moment, may have their d level partly filled, and no run started from a Jahn–Teller distortion that alternates from ion to ion. So r²SCAN+rVV10 could have missed a gap that needs such a distortion, or an order of the orbitals or charges."]}, "run_times": {"this_property": ["r²SCAN+rVV10 single point with electric field gradients, 2 runs (13 atoms, spin-polarised): 45 s (252 k-points) and 81 s (704 k-points) on 16 vCPUs (Intel Xeon).", "r²SCAN+rVV10 single point (13 atoms, 252 k-points, spin-polarised): 55 s on 16 vCPUs (Intel Xeon).", "Together these used 48 vCPU-minutes."]}}